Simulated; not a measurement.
{"defect": "a dangling bond on Si, backed by three Si (a centre of the Pb family)", "passivant": "N in place of the Si", "place": "1.0 Å into the Si₀.₇₅Ge₀.₂₅ from interface 1, strained Si₀.₇₅Ge₀.₂₅(110) under SiO₂", "stack": "SiO₂ on strained Si₀.₇₅Ge₀.₂₅(110)", "series": ["one dangling bond's passivants (at H121, a dangling bond on Si, backed by three Si (a centre of the Pb family)) in a stack of SiO₂ on strained Si₀.₇₅Ge₀.₂₅(110), by the passivant", "N in place of the Si on the dangling bonds in a stack of SiO₂ on strained Si₀.₇₅Ge₀.₂₅(110)"], "model": "The clean cell has 231 atoms and is 10.9 × 11.5 Å in the plane. It repeats 19 Å of Si₀.₇₅Ge₀.₂₅ and 12 Å of amorphous SiO₂, with no vacuum. In the plane the Si₀.₇₅Ge₀.₂₅ has r²SCAN's lattice constant of Si (a = 5.444 Å). The alloy has its share of Ge in each plane, at random, but its atoms that bond to the film's anions are all Si, and so are those that bear H. Its band edges are those of a 16-atom cell, which in r²SCAN lay within 0.06 eV (about 10% of the gap) of the mean of six random 64-atom ones. The film is one small, fully bonded network of about 2.3 g/cm³, which stands in for the glass. The channel's atoms with one, two and three bonds to O number 10, 1 and 0 at interface 1, and 10, 0 and 0 at interface 2. The cell has the bonds of a model of SiO₂ on Si(110). That is one of 48 networks that were annealed by switching bonds under a model of springs, with six H atoms on chosen sorts of site. The learned potential PET-MAD relaxed the lowest, and r²SCAN chose among eight for a low energy, a clean gap, a small field in the channel and a usual density. The cell was aged until 47 anneals and pushes with PET-MAD proposed nothing that r²SCAN put 0.01 eV lower. r²SCAN then relaxed its atoms and its period. A real interface has many local structures, and this is only one.", "method": "Plane-wave PAW DFT in our DFT code, with waves that fade out about a cutoff of 510 eV and end at 561, the one k-point (¼, ¼, ¼) and 0.01 eV of Gaussian smearing. The meta-GGA r²SCAN and the screened hybrid HSE06 each relaxed all the atoms, at a fixed lattice. The learned potential PET-MAD, which knows no charge, relaxed 10 starts of the bare defect and 17 with the passivant, and proposed their forms. Rough neutral single points, and then the relaxed states' orbitals, suggested which charges could be stable with the Fermi level between about -1.6 and 2.5 eV on HSE06's scale below. No charge past ±4 was tried, nor past ±2 in a cell that differs from the clean one only by an O atom or an added H. r²SCAN relaxed the likeliest forms, and any that were built by rule, with the charge +1, 0 or −1 when bare and +1, 0, −1 or −2 with the passivant. HSE06 relaxed the lowest of them, and further starts. Each charge's lowest state was then solved again with a free spin and a search for lower electronic states. A charge counts only if it stays at the defect, and its periodic images are removed by this study's own solution of Komsa and Pasquarello's model for layered dielectrics. The single points are only of the charges that HSE06 holds. So small a cell can't show a shallow level. A layer's band edges are calculated apart, in the same functional on a k-mesh, and lined up by the potential at its inner atoms. They are the bulk material's, and lack a thin layer's confinement, though a monolayer's are those of the lone sheet. A crystal's have r²SCAN's shift from spin–orbit coupling, which nothing else has, and a glass's lie in the tails of its bands. No energy has vibrations or temperature.", "known_errors": "Against 10 measured activation energies of H₂'s reaction with dangling bonds and of the H's loss, with zero-point terms, HSE06 was 0.35 eV off on average (16% of their size). That missed our marks, but beat predicting no change between like cases. The others' mean misses were: HISS 0.36 eV (17%), r²SCAN 0.39 eV (18%). At the Si and Ge of a channel, its barriers counted from H₂ in the gas were on average 0.33 eV too low (21%), and its energies to free an H atom 0.48 eV too high (18%). Some of the measured barriers count from H₂ dissolved in the oxide, which could move that first error by 0.1 eV (6%) either way. Those are all in Si, SiGe, SiC or SiO₂, and no other material's, passivant's or step's energy was checked. r²SCAN's anharmonic X–H stretches were on average 2.6% from 12 measured ones, some of them on free surfaces. That failed our check, as it did no better between like cases than predicting no change. Against 10 measured levels of dangling bonds at Si and SiC under SiO₂, HSE06 was 0.58 eV off on average (28% of the gap). That failed our check, as it did no better between like cases than predicting no change. On Si its +1/0 levels were on average 0.31 eV too low (28%), and its 0/−1 levels 0.13 eV too high (12%). On SiC those of a C adatom over a second-layer C, which may not be the measured centre, were 2.01 eV too high (62%). Against 46 measured levels of main-group defects in bulk crystals, placed in the middle of such stacks' channels, HSE06 gave a value for 43, and was 0.13 eV off on average (7% of the gap). That missed our marks, but beat predicting no change between like cases. Against 24 measured levels of transition metals placed likewise, HSE06 was 0.18 eV off on average (13% of the gap). That passed our check. Against 9 measured levels in insulators, which are less surely assigned, HSE06 gave a value for 7, and was 0.54 eV off on average (8% of the insulator's calculated gap), mostly too low. That missed our marks, but beat predicting no change between like cases. Against 36 measured valence offsets at insulators, HSE06 was 0.73 eV off on average (36% of their size), mostly too low. That missed our marks, but beat predicting no change between like cases. HSE06's isotropic hyperfine couplings were a median of 22% from 9 measured ones. That missed our marks, but beat predicting no change between like cases. A 4×4 k-mesh moved r²SCAN's formation energies of seven defects by up to 0.03 eV (about 1%) in a stack on Si that is 12 Å wide, and a Si vacancy's by 0.18 eV (about 5%) in one of 11 Å. The search for forms had one round unless the method says two, and it can miss a lower one, above all in a glass. After one round, a harder search put some charge over 0.1 eV lower in r²SCAN in 18 of 70 random defects, by 0.55 eV on average (19% of those formation energies) and up to 1.3. After two, a third round did so in 8 of 50 others, by 0.47 eV on average (23% of those formation energies) and up to 1.0. A state with fewer than two unpaired electrons had our DFT code's light search for lower electronic states, and its standard one lowered none of 180 such states. In 139 defects, VASP's r²SCAN levels on the same structures differed by 0.02 eV on average (0.8% of the first layer's HSE06 gap). In 73 cases drawn at random, a wider search from another seed found a passivated form over 0.1 eV lower in r²SCAN for 21, by up to 3.44 eV (74% of its binding energy). In 69 cases, VASP's r²SCAN binding energy on the same structures differed by 0.03 eV on average (0.5%).", "notes": ["At a level outside the gap of Si₀.₇₅Ge₀.₂₅, one of the two charges would in time give its carrier to those bands. It stays at the defect here, since this thin cell's gap is wider or its own atoms hold it."], "conventions": "Edges, levels and orbitals count from each functional's own valence edge of Si₀.₇₅Ge₀.₂₅, where that layer comes nearest to the bare defect. A built-in field makes that edge vary with depth, which moves any energy that changes the charge. A binding energy is what it takes to remove the passivant, and a reaction energy is negative where passivation gives energy off. A solid element has its r²SCAN structure, a dense k-mesh, and no spin unless it's Cr, Mn, Fe, Co or Ni. An energy at an edge or at mid-gap has the Fermi level there in Si₀.₇₅Ge₀.₂₅, and each defect in its lowest held charge. Atoms keep their numbers in the clean stack, added ones follow those, and z runs across the layers. Each near atom is at its periodic image nearest the defect, so a bond may cross the cell's edge. An IAO charge is an atom's charge in our DFT code's intrinsic atomic orbitals.", "band_edges_eV": {"HSE06": {"Si₀.₇₅Ge₀.₂₅": {"valence": 0.0, "conduction": 0.9}, "amorphous SiO₂": {"valence": -3.81, "conduction": 3.66}}, "HISS": {"Si₀.₇₅Ge₀.₂₅": {"valence": 0.0, "conduction": 1.16}, "amorphous SiO₂": {"valence": -4.32, "conduction": 4.23}}, "TASK": {"Si₀.₇₅Ge₀.₂₅": {"valence": 0.0, "conduction": 0.82}, "amorphous SiO₂": {"valence": -3.56, "conduction": 4.94}}, "r²SCAN": {"Si₀.₇₅Ge₀.₂₅": {"valence": 0.0, "conduction": 0.55}, "amorphous SiO₂": {"valence": -3.21, "conduction": 3.16}}, "G₀W₀ from HSE06, in the bulk crystal, on HSE06's scale, with no like correction to the defect's levels": {"known_error": "G₀W₀'s edges aren't shown to be better than the hybrids'. It has no vertex terms or vibrations, its gap of Si is 1.41 eV, or 26% over the 1.12 measured at room temperature, and a start from r²SCAN made seven crystals' gaps 6 to 15% narrower.", "Si₀.₇₅Ge₀.₂₅": {"valence": -0.55, "conduction": 0.61}}}, "reaction_energy_at_mid-gap_eV": {"exchanging atoms with N₂ molecules and Si": {"HSE06": -1.25, "HISS": -1.23, "r²SCAN": -1.32}}, "effect on the gap of Si₀.₇₅Ge₀.₂₅": {"bare, it has a deep level in the gap; with the passivant, it is neutral across the gap": ["HSE06", "HISS", "TASK", "r²SCAN"]}, "lowest_held_charges_as_the_Fermi_level_rises_through_that_gap": {"bare": {"HSE06": ["0", "−1"], "HISS": ["0", "−1"], "TASK": ["0", "−1"], "r²SCAN": ["0", "−1"]}, "passivated": {"HSE06": ["0"], "HISS": ["0"], "TASK": ["0"], "r²SCAN": ["0"]}}, "charge_transition_levels_eV": {"bare": {"+1/0": {"HSE06": -0.16, "HISS": -0.1, "TASK": -0.45, "r²SCAN": -0.32}, "0/−1": {"HSE06": 0.64, "HISS": 0.97, "TASK": 0.39, "r²SCAN": 0.41}}, "passivated": {"0/−2": {"HSE06": 1.6, "HISS": 1.88, "TASK": 1.41, "r²SCAN": 1.28}}}, "agreement_of_the_functionals": {"all_give_the_reaction_with_the_elements_one_sign": true}, "bare_at_mid-gap_in_HSE06": [{"charge": "0", "net_spin_moment_mu_B": 1, "atoms": [{"atom": "Si110", "bonds_angstrom": {"Si120": 2.324, "Si111": 2.335, "Si99": 2.339}, "bond_angles_degrees": [110.1, 111.2, 112.5], "iao_charge": -0.1, "iao_charge_in_the_clean_stack": 0.02}], "largest_move_of_a_host_atom_angstrom": {"within 5 Å": 0.07, "beyond": 0.01}, "hirshfeld_spins": {"Si110": 0.57}, "hyperfine_couplings_MHz": [{"atom": "Si110", "isotope": "Si-29", "isotropic": -248.7, "principal_values": [-385.0, -181.1, -180.0]}, {"atom": "Si98", "isotope": "Si-29", "isotropic": -34.4, "principal_values": [-44.4, -30.1, -28.7]}, {"atom": "Si102", "isotope": "Si-29", "isotropic": -27.4, "principal_values": [-37.2, -23.0, -21.8]}, {"atom": "Si111", "isotope": "Si-29", "isotropic": 8.2, "principal_values": [0.9, 11.2, 12.7]}], "localised_orbitals": [{"eV": 1.01, "spin": "down", "filling": 0.0, "share_on_the_near_atoms": 0.74, "largest_shares": {"Si110": 0.4}}], "included_correction_for_periodic_images_eV": 0.0}], "passivated_in_HSE06": [{"charge": "0", "net_spin_moment_mu_B": 0, "atoms": [{"atom": "N232", "bonds_angstrom": {"Si120": 1.824, "Si111": 1.835, "Si99": 1.838}, "bond_angles_degrees": [116.1, 116.6, 120.6], "iao_charge": -1.0}], "new_bonds_angstrom": {"Si99–N232": 1.84, "Si111–N232": 1.84, "Si120–N232": 1.82}, "largest_move_of_a_host_atom_angstrom": {"within 5 Å": 0.48, "beyond": 0.35}, "included_correction_for_periodic_images_eV": 0.0, "near_atoms_angstrom": {"N232": [0.0, 0.0, 0.0], "Si120": [0.88, 1.58, 0.27], "Si111": [0.85, -1.6, 0.27], "Si99": [-1.33, 0.0, -1.27], "O179": [1.81, 1.52, 1.63], "O170": [1.74, -1.7, 1.67], "Si102": [2.33, -1.85, -1.55], "Si98": [2.31, 1.89, -1.57], "Si86": [-0.36, 0.01, -3.43], "Si115": [-0.45, -3.62, 0.55], "Si100": [-2.94, -1.8, -1.35], "Si114": [-0.4, 3.68, 0.42], "Si97": [-2.86, 1.87, -1.5], "O227": [-1.3, -3.33, 1.95], "Si92": [1.0, -1.88, -3.47], "Si88": [1.0, 1.91, -3.49], "Ge101": [3.81, 0.03, -1.54]}}, {"charge": "−2", "net_spin_moment_mu_B": 0, "atoms": [{"atom": "N232", "bonds_angstrom": {"Si111": 1.644, "Si120": 1.648}, "bond_angles_degrees": [145.3], "iao_charge": -1.12}], "new_bonds_angstrom": {"Si111–N232": 1.64, "Si120–N232": 1.65}, "largest_move_of_a_host_atom_angstrom": {"within 5 Å": 0.39, "beyond": 0.8}, "localised_orbitals": [{"eV": 0.93, "spin": "both", "filling": 1.0, "share_on_the_near_atoms": 0.53, "largest_shares": {"Si99": 0.35, "N232": 0.13, "Si97": 0.06, "Si100": 0.06}}], "included_correction_for_periodic_images_eV": 0.05}], "charges_tried_and_not_held_with_the_passivant": {"HSE06": {"+1": "a hole lay in the stack's own filled states, wholly or in part", "−1": "an electron lay in the stack's own empty states, wholly or in part"}, "r²SCAN": {"+1": "a hole lay in the stack's own filled states, wholly or in part", "−1": "an electron lay in the stack's own empty states, wholly or in part"}}, "run_times": ["r²SCAN relaxation in our DFT code, 4 runs (230 to 231 atoms): 51 to 196 s each on 16 vCPUs (AMD EPYC, Intel Xeon).", "search of the defect's forms with the learned potential PET-MAD, 2 runs (230 atoms): 161 to 202 s each on 16 vCPUs (AMD EPYC).", "r²SCAN single point with a search for lower states in our DFT code, 4 runs (230 to 231 atoms): 142 to 342 s each on 16 vCPUs (AMD EPYC).", "r²SCAN rough single points on the proposed forms in our DFT code, 3 runs (230 atoms): 33 to 108 s each on 16 vCPUs (AMD EPYC, Intel Xeon).", "HSE06 relaxation in our DFT code (231 atoms): 279 s on 16 vCPUs (AMD EPYC).", "HSE06 single point with a search for lower states in our DFT code, 4 runs (230 to 231 atoms): 30 to 44 s each on one H200.", "HSE06 relaxation in our DFT code, 3 runs (230 atoms): 17 to 22 s each on one H200.", "HISS single point with a search for lower states in our DFT code, 4 runs (230 to 231 atoms): 48 to 68 s each on one H200.", "TASK single point with a search for lower states in our DFT code, 4 runs (230 to 231 atoms): 124 to 371 s each on 16 vCPUs (AMD EPYC, Intel Xeon).", "r²SCAN relaxation in our DFT code, 10 runs (230 to 231 atoms): 11 to 27 s each on one H100.", "r²SCAN single point with a search for lower states in our DFT code, 2 runs (230 atoms): 12 s each on one H100.", "HSE06 relaxation in our DFT code, 5 runs (230 atoms): 15 to 48 s each on one H100.", "HSE06 single point with a search for lower states in our DFT code, 2 runs (230 atoms): 33 s each on one H100.", "HISS single point with a search for lower states in our DFT code, 2 runs (230 atoms): 48 s each on one H100.", "TASK single point with a search for lower states in our DFT code, 2 runs (230 atoms): 12 s each on one H100."]}